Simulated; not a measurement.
{"material": "amorphous Al₅₁Si₄₉ oxynitride with 22% N", "family": "amorphous high-κ oxides", "design": {"base": "Al", "second": "Si", "second_percent": 49, "third": null, "third_percent": 0, "fourth": null, "fourth_percent": 0, "nitrogen": 22}, "nominal_atomic_percent": {"Al": 19.83, "N": 13.45, "O": 47.67, "Si": 19.05}, "method": "One cell of this glass, which learned potentials quenched from the melt and DFT then relaxed. One cell's values scatter about the glass's. Springs kept the hot anions from pairing. So fast a quench leaves more disorder than a real glass has, and the composition may really crystallise or unmix. VASP then calculated the cells in r²SCAN+rVV10 at one k-point, without spin. A learned potential proposes how the ions follow a strain or a field, and directions in which it slides are pinned. That can leave one cell's modulus a fifth too high. The moduli are Voigt's averages, an upper bound. Neighbours are counted within 1.32 times the cation's usual distance to its three nearest anions, and their means are over the cations. The mean bond length averages each kind of bond's median. The formation energy is from the elements' crystals and molecules, with no correction. The electrons' responses are plain r²SCAN's. The spectrum is of independent electrons on a finer mesh, with the empty bands raised by HSE06's shift. Tauc's line is fitted where α is 30,000 to 200,000 per cm, and no gap is given where it ends well below the cells' lowest transitions. The index is at 633 nm, from ε∞ in a finite field, with that spectrum's dispersion.", "check_against_measurements": {"summary": "Against measurements on dense films and bulk glasses of oxides and oxynitrides, this method's mean error, and its root-mean-square error in a change, were: density 1% low and 5% (45 cases); Young's modulus 18% low and 21% (29 cases); index 1% high and 3% (34 cases); dielectric constant κ 3% low and 37% (76 cases); Tauc gap 13% low and 23% (31 cases, and 1 with no value). Over amorphous materials of all sorts, they were 1% high and 2% for 50 bond lengths, and 1% high and 13% for 53 coordination numbers. No formation energy or thermal conductivity was compared.", "properties": {"density": {"bar": "met", "least_change_taken_as_resolved": "12%"}, "Young's modulus": {"bar": "missed, with an error in a change of 21% (23% among films), against a bar of 11% and 64% for predicting no change", "least_change_taken_as_resolved": "26%"}, "refractive index": {"bar": "missed, with an error in a change of 4.1% among films, against a bar of 3.5% and 19% for predicting no change", "least_change_taken_as_resolved": "7%"}, "dielectric constant κ": {"bar": "missed, with an error in a change of 37% (45% among films), against a bar of 15% and 90% for predicting no change", "least_change_taken_as_resolved": "57%"}, "Tauc gap": {"bar": "missed, with an error in a change of 23%, against a bar of 9% and 39% for predicting no change", "least_change_taken_as_resolved": "26%"}, "mean bond length": {"bar": "missed, with an error in a change of 2.7% among films, against a bar of 2% and 22% for predicting no change", "least_change_taken_as_resolved": "4%"}, "mean coordination number": {"bar": "missed, with an error in a change of 13% (15% among films), against a bar of 10% and 69% for predicting no change", "least_change_taken_as_resolved": "17%"}}}, "atoms_in_the_cell": {"Al": 20, "N": 14, "O": 47, "Si": 19}, "density_g_per_cm3": 2.84, "youngs_modulus_gpa": 136.3, "mean_coordination": 4.026, "mean_bond_length_angstrom": 1.733, "formation_energy_ev_per_atom": -2.594, "static_dielectric_constant": 7.075, "refractive_index": 1.697, "tauc_gap_ev": 5.394, "bulk_modulus_gpa": 100.731, "shear_modulus_gpa": 53.473, "electronic_dielectric_constant": 2.829, "hse06_gap_between_levels_at_gamma_ev": 4.536, "failures": [], "structure_from_the_learned_potential": {"cubic_cell_side_angstrom": 10.581, "positions_angstrom": {"Al": [[8.88, 8.493, 2.699], [10.149, 6.644, 0.147], [7.886, 0.555, 10.319], [6.662, 8.376, 9.333], [2.446, 1.153, 6.361], [6.283, 2.905, 5.117], [4.527, 5.851, 8.935], [6.114, 9.356, 1.55], [9.529, 0.634, 2.341], [4.051, 0.62, 8.897], [3.133, 8.889, 5.14], [7.876, 5.548, 1.778], [8.139, 1.709, 7.822], [1.49, 10.035, 8.851], [3.21, 3.515, 8.025], [3.548, 8.294, 2.388], [3.336, 3.841, 4.862], [6.142, 8.429, 4.302], [7.809, 0.412, 4.87], [2.229, 6.282, 0.751]], "N": [[3.567, 0.039, 5.503], [8.645, 1.548, 1.059], [5.801, 4.583, 9.333], [0.14, 9.276, 7.915], [3.813, 6.003, 0.01], [3.502, 5.249, 7.611], [5.373, 2.796, 1.021], [7.23, 2.184, 9.51], [3.513, 7.856, 6.583], [5.93, 5.463, 1.953], [5.062, 10.1, 7.767], [8.967, 5.43, 5.617], [8.209, 4.601, 0.208], [4.864, 8.143, 1.196]], "O": [[7.061, 8.495, 2.765], [1.018, 7.691, 0.58], [4.466, 2.423, 8.864], [8.662, 4.677, 3.017], [2.577, 6.677, 2.501], [0.49, 5.567, 3.696], [7.531, 2.02, 4.37], [0.796, 5.26, 0.279], [9.309, 7.522, 4.029], [5.72, 1.687, 6.297], [7.878, 8.837, 8.259], [5.637, 0.277, 2.26], [6.541, 4.31, 6.087], [6.276, 10.014, 5.16], [10.095, 9.513, 1.738], [7.898, 5.559, 8.08], [2.969, 9.059, 8.979], [10.033, 3.065, 9.854], [4.474, 0.451, 10.555], [8.649, 3.169, 7.153], [5.19, 7.579, 8.62], [3.307, 1.501, 2.138], [10.011, 6.891, 9.043], [9.348, 7.834, 6.573], [1.286, 2.947, 1.146], [8.939, 7.019, 1.405], [7.0, 7.371, 5.34], [1.147, 6.648, 7.057], [10.211, 3.333, 4.687], [2.408, 0.85, 8.125], [6.755, 6.787, 10.305], [2.708, 5.586, 5.062], [2.057, 2.971, 3.867], [8.967, 0.465, 8.89], [0.88, 1.264, 5.675], [4.942, 3.548, 3.939], [0.344, 1.335, 3.049], [2.249, 9.39, 2.125], [3.376, 4.172, 2.149], [1.733, 7.974, 4.531], [1.1, 10.361, 10.497], [8.492, 0.292, 6.579], [7.029, 9.618, 0.043], [1.928, 3.489, 9.173], [4.393, 8.378, 3.94], [8.712, 10.241, 3.584], [3.068, 2.879, 6.337]], "Si": [[7.99, 4.581, 6.74], [9.081, 9.782, 7.767], [7.279, 5.315, 9.553], [2.718, 6.371, 6.695], [0.869, 3.655, 10.318], [5.039, 4.036, 2.213], [9.689, 4.783, 4.225], [10.532, 7.574, 7.678], [8.578, 7.069, 5.371], [2.436, 2.825, 2.225], [1.035, 9.3, 1.094], [4.708, 1.216, 1.362], [1.754, 6.503, 3.931], [5.136, 0.18, 6.161], [0.609, 2.132, 4.383], [5.201, 6.561, 0.827], [5.706, 3.005, 9.854], [8.586, 2.923, 0.051], [4.13, 8.655, 7.922]]}}, "structure_relaxed_by_dft": {"cubic_cell_side_angstrom": 10.573, "positions_angstrom": {"Al": [[8.869, 8.484, 2.698], [10.147, 6.643, 0.151], [7.888, 0.543, 10.309], [6.669, 8.35, 9.344], [2.432, 1.155, 6.357], [6.284, 2.911, 5.1], [4.53, 5.846, 8.92], [6.113, 9.354, 1.557], [9.513, 0.629, 2.345], [4.041, 0.607, 8.895], [3.116, 8.89, 5.135], [7.855, 5.55, 1.774], [8.156, 1.703, 7.824], [1.493, 10.036, 8.853], [3.21, 3.502, 8.016], [3.542, 8.293, 2.397], [3.336, 3.838, 4.861], [6.129, 8.415, 4.306], [7.793, 0.414, 4.864], [2.229, 6.278, 0.747]], "N": [[3.554, 0.048, 5.485], [8.636, 1.544, 1.062], [5.801, 4.57, 9.31], [0.155, 9.268, 7.907], [3.819, 6.002, 0.003], [3.512, 5.238, 7.592], [5.358, 2.796, 1.01], [7.23, 2.169, 9.495], [3.515, 7.855, 6.579], [5.922, 5.465, 1.959], [5.06, 10.104, 7.747], [8.991, 5.439, 5.627], [8.196, 4.589, 0.212], [4.856, 8.147, 1.195]], "O": [[7.051, 8.479, 2.769], [1.024, 7.689, 0.582], [4.46, 2.408, 8.853], [8.643, 4.688, 3.019], [2.581, 6.673, 2.494], [0.493, 5.553, 3.683], [7.533, 2.023, 4.355], [0.797, 5.257, 0.28], [9.318, 7.519, 4.029], [5.7, 1.699, 6.267], [7.869, 8.829, 8.262], [5.63, 0.279, 2.268], [6.56, 4.316, 6.063], [6.266, 10.005, 5.15], [10.079, 9.503, 1.736], [7.897, 5.564, 8.073], [2.98, 9.073, 8.981], [10.026, 3.062, 9.844], [4.461, 0.441, 10.552], [8.655, 3.168, 7.154], [5.195, 7.579, 8.615], [3.299, 1.5, 2.143], [10.02, 6.883, 9.038], [9.339, 7.857, 6.577], [1.27, 2.939, 1.152], [8.932, 7.015, 1.402], [6.998, 7.364, 5.345], [1.145, 6.634, 7.033], [10.186, 3.325, 4.673], [2.403, 0.853, 8.118], [6.743, 6.771, 10.311], [2.716, 5.582, 5.048], [2.046, 2.968, 3.873], [8.971, 0.452, 8.88], [0.862, 1.264, 5.684], [4.937, 3.547, 3.931], [0.344, 1.32, 3.051], [2.245, 9.391, 2.137], [3.363, 4.171, 2.151], [1.725, 7.968, 4.526], [1.1, 10.364, 10.496], [8.476, 0.291, 6.57], [7.033, 9.601, 0.052], [1.942, 3.487, 9.179], [4.385, 8.364, 3.948], [8.695, 10.224, 3.581], [3.055, 2.875, 6.328]], "Si": [[8.003, 4.584, 6.735], [9.08, 9.757, 7.746], [7.275, 5.303, 9.544], [2.725, 6.366, 6.687], [0.87, 3.652, 10.314], [5.029, 4.037, 2.205], [9.681, 4.785, 4.221], [10.538, 7.569, 7.672], [8.581, 7.072, 5.373], [2.422, 2.823, 2.232], [1.032, 9.299, 1.102], [4.699, 1.217, 1.362], [1.754, 6.496, 3.923], [5.121, 0.189, 6.144], [0.6, 2.126, 4.385], [5.194, 6.563, 0.836], [5.705, 2.994, 9.837], [8.58, 2.914, 0.055], [4.137, 8.658, 7.914]]}}, "run_times": ["melt and quench on the learned potential PET-MAD-S 1.6, 6 runs (98 to 103 atoms): 3,811 to 4,343 s each on 4 vCPUs (Intel Xeon).", "r²SCAN+rVV10 relaxation in VASP, 6 runs (98 to 103 atoms): 164 to 211 s each on 16 vCPUs (Intel Xeon).", "r²SCAN response to a field in VASP, 4 runs (98 to 100 atoms): 434 to 906 s each on 16 vCPUs (AMD EPYC, Intel Xeon).", "r²SCAN+rVV10 force constants in VASP, 4 runs (98 to 100 atoms): 341 to 856 s each on 16 vCPUs (AMD EPYC, Intel Xeon).", "r²SCAN+rVV10 elastic constants in VASP, 6 runs (98 to 103 atoms): 501 to 906 s each on 16 vCPUs (AMD EPYC, Intel Xeon).", "HSE06 levels in VASP, 4 runs (98 to 100 atoms): 95 to 133 s each on 16 vCPUs (AMD EPYC, Intel Xeon).", "r²SCAN optical spectrum in VASP, 4 runs (98 to 100 atoms): 326 to 423 s each on 16 vCPUs (Intel Xeon)."]}